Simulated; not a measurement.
{"formula": "TaI2Br3", "space_group": "Pmmn", "property": "relaxed structure and formation energy", "method": {"name": "r²SCAN+rVV10", "program": "dft", "known_error": "On crystals of molecules or chains in our tests, it missed measured formation enthalpies by 0.07 eV per atom and volumes by 3% on average. Its competing phases and elements may have used any of our builds. Put on one zero, their energies agreed within 0.13 meV per atom in nine of ten, but about one magnetic run in fifty ended in another state."}, "notes": ["The values with spin–orbit coupling rest on a further run, with no atom moved. All the others leave it out.", "The hull is built from a list of measured and predicted phases of these elements, in the same method. Most of those were relaxed by a learned potential and then loosely by DFT, which in a few left the potential's cell as it was.", "In our tests the cohesive energies of 22 transition metals missed by 0.4 eV per atom on average, and a compound carries its elements' errors in proportion.", "The cohesive energy is relative to free atoms, and not to free molecules.", "A label such as Br1 counts that element's sites, in the structure's order.", "The formation energy is relative to bcc Ta, solid I₂ and solid Br₂.", "Our list of phases has no other structure of this formula, so none was compared.", "In a crystal of molecules, the gap in r²SCAN+rVV10 was typically 35 to 45% narrower than by G₀W₀ in our tests.", "With spin–orbit coupling a gap in r²SCAN+rVV10 is usually too narrow, so it needn't be nearer the real one than the gap without."], "values": {"formation_energy_eV_per_atom": -0.778, "energy_above_hull_meV_per_atom": 63, "cohesive_energy_eV_per_atom": 3.39, "band_gap_eV": 2.09, "gap_is_direct": false, "least_direct_gap_eV": 2.19, "density_g_per_cm3": 4.66, "volume_Å3_per_atom": 40.03, "magnetic_order": "none", "formation_energy_with_spin_orbit_eV_per_atom": -0.776, "band_gap_with_spin_orbit_eV": 1.91, "least_direct_gap_with_spin_orbit_eV": 1.96, "dimensions_of_bonding": 0, "is_polar": false, "nearest_neighbours_Å": {"Ta–Br": 2.42, "Ta–I": 2.64}, "neighbours": {"Ta": "3 Br (1 at 2.42 and 2 at 2.48 Å) and 2 I at 2.64 Å [TaBr₃I₂ trigonal bipyramid]", "I": "1 Ta at 2.64 Å", "Br1": "1 Ta at 2.42 Å", "Br2": "1 Ta at 2.48 Å"}, "lowest_mixture_of_other_formulas": [{"formula": "TaBr5", "space_group": "Pnma", "share_of_atoms": 0.6, "formation_energy_eV_per_atom": -1.05, "structure_is_from": "the Materials Project"}, {"formula": "TaI5", "space_group": "Pnma", "share_of_atoms": 0.4, "formation_energy_eV_per_atom": -0.528, "structure_is_from": "the Materials Project"}], "energy_above_that_mixture_meV_per_atom": 63}, "structure": {"origin_choice": 2, "cell": {"a": 8.298, "b": 8.399, "c": 6.892}, "sites": [["Ta", "2a", 0.25, 0.25, 0.1602], ["I", "4f", 0.5228, 0.25, 0.3566], ["Br", "2a", 0.25, 0.25, 0.8095], ["Br", "4e", 0.25, 0.5448, 0.1581]], "relaxed_in": "r²SCAN+rVV10", "before_relaxation": {"source": "a calculated one, made by putting other elements into a structure from the Materials Project or the Crystallography Open Database and relaxing it with the learned potential PET-OMat", "space_group": "Pmmn", "origin_choice": 2, "cell": {"a": 9.034, "b": 9.047, "c": 7.64}, "sites": [["Ta", "2a", 0.25, 0.25, 0.1653], ["I", "4f", 0.5015, 0.25, 0.3456], ["Br", "2a", 0.25, 0.25, 0.8459], ["Br", "4e", 0.25, 0.5253, 0.1623]]}}, "notes_on_the_results": {"notes": ["DFT reaches this structure both by itself and after a learned potential has taken the relaxation's first steps. No distortion of lower symmetry was looked for, except any that an order of spins or orbitals brings, so the crystal may be unstable against one.", "The strongest bonds, judged by their lengths, form separate TaI₂Br₃ groups, and the shortest contact between those is Br–Br at 3.45 Å.", "No moments survive from a start with parallel spins.", "The band gap is indirect, from the zone-boundary point k = (0, 0, 0.5) to the zone-boundary point k = (0.5, 0.5, 0). The least direct gap lies at the zone-boundary point k = (0, 0, 0.5). Here k is in the reciprocal axes of the conventional cell."]}, "run_times": {"relaxation_and_ground_state": ["r²SCAN+rVV10 single point, 3 runs (12 atoms): from 14 s (3×3×3 k-mesh) to 33 s (3×3×3 k-mesh, spin-polarised) on 4 vCPUs (Intel Xeon), summing to 79 s.", "r²SCAN+rVV10 relaxation, 4 runs (12 atoms): from 7 s (96 k-points, 2 steps) to 13 s (24 k-points, 7 steps) on 16 vCPUs (Intel Xeon), summing to 41 s.", "r²SCAN+rVV10 single point with band energies, 2 runs (12 atoms, 24 k-points): 7 s (bands at 58 k-points) and 12 s (bands at 26 k-points) on 16 vCPUs.", "r²SCAN+rVV10+SOC single point with band energies, 2 runs (12 atoms, 3×3×3 k-mesh): 14 s (bands at 14 k-points) and 20 s (with a search for the band edges over many further k-points) on 16 vCPUs (Intel Xeon).", "Together these used 30 vCPU-minutes."]}}